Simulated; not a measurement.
{"formula": "La2Ni16Cu", "space_group": "R3m", "property": "plasma frequency and Fermi velocity", "method": {"name": "r²SCAN", "program": "The DFT code and BoltzTraP2 26.3.1", "known_error": "In our tests on 28 metals, its plasma frequencies missed the measured ones by 13% in the median and were mostly too high, most of all in the magnets Fe and FeSn, at 1.7 and 2.6 times the measured."}, "notes": ["BoltzTraP2 interpolated the bands from 2128 irreducible k-points. The sums over the Fermi surface are at 300 K, without spin–orbit coupling. The plasma frequency is Drude's, unscreened. All electrons are taken to have one mean free path λ, which isn't calculated. Correlations that make electrons heavier are left out.", "These are the figures of the magnetic order that is given, and can change much with that order.", "The remaining notes are on the crystal's structure and ground state.", "r²SCAN can give a metal moments that are too large, or that the real one lacks, and can choose the wrong order."], "structure": {"cell": {"a": 8.357, "c": 12.06}, "sites": [["La", "3a", 0, 0, 0], ["La", "3a", 0, 0, 0.315], ["Ni", "3a", 0, 0, 0.5587], ["Ni", "9b", 0.1639, 0.8361, 0.8344], ["Ni", "9b", 0.1653, 0.8347, 0.4898], ["Ni", "9b", 0.1689, 0.8311, 0.1459], ["Ni", "18c", -0.0002, 0.2865, 0.6565], ["Cu", "3a", 0, 0, 0.7541]], "relaxed_in": "r²SCAN", "starting_structure": "a calculated one from the Alexandria database"}, "values": {"plasma_frequency_eV": 2.74, "rms_fermi_velocity_1e5_m_per_s": 1.87, "resistivity_times_mean_free_path_1e-16_ohm_m2": 17.9, "lowest_plasma_frequency_eV": 2.66, "highest_plasma_frequency_eV": 2.77, "resistivity_times_mean_free_path_along_best_axis_1e-16_ohm_m2": 16.9, "resistivity_times_mean_free_path_along_worst_axis_1e-16_ohm_m2": 20.1, "spin_polarisation_of_current_percent": 62}, "ground_state": {"method": "r²SCAN", "program": "dft", "energy_above_hull_meV_per_atom": 25, "magnetic_order": "ferromagnetic"}, "notes_on_the_results": {"notes": ["The plasma frequency is 2.77 eV in the ab plane and 2.66 along c, with a root mean square of 2.74.", "The resistivity times λ is 16.9 × 10⁻¹⁶ Ω m² in the ab plane and 20.1 along c, with a harmonic mean of 17.9.", "The mean plasma frequency is 2.46 eV for the majority spin and 1.19 eV for the minority spin, which add in squares. In these sums the two spins have 0.15 and 0.89 states per eV and atom, with root-mean-square velocities of 4.42 and 0.88 × 10⁵ m/s. With one relaxation time, the current's spin polarisation is 62%, in favour of the majority spin."]}, "run_times": {"this_property": ["r²SCAN single point with band energies, 25 runs (19 atoms, 400 k-points, spin-polarised): from 1.7 min (bands at 145 k-points) to 4.8 min (bands at 213 k-points) on 16 vCPUs, summing to 67 min.", "BoltzTraP2, band interpolation and Boltzmann transport, 5 runs (19 atoms): from 7 s (26 bands, 290 irreducible k-points) to 45 s (26 bands, 2,128 irreducible k-points) on 4 vCPUs (AMD EPYC), summing to 80 s.", "Together these used 18 vCPU-hours."]}}